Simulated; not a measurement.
{"formula": "Ca7Al13", "space_group": "P-3m1", "property": "relaxed structure and formation energy", "method": {"name": "r²SCAN", "program": "dft", "known_error": "On alloys and other crystals with few anions or none in our tests, it missed measured formation enthalpies by 0.05 eV per atom and volumes by 1.5% on average. Its competing phases and elements may have used any of our builds. Put on one zero, their energies agreed within 0.13 meV per atom in nine of ten, but about one magnetic run in fifty ended in another state."}, "notes": ["A learned potential took the relaxation's first steps, and DFT finished it. No distortion of lower symmetry was looked for, except any that an order of spins or orbitals brings, so the crystal may be unstable against one.", "The hull is built from a list of measured and predicted phases of these elements, in the same method. Most of those were relaxed by a learned potential and then loosely by DFT, which in a few left the potential's cell as it was.", "The states at the Fermi level are averaged over about 0.1 eV.", "A label such as Ca1 counts that element's sites, in the structure's order.", "The formation energy is relative to fcc Ca and fcc Al.", "Our list of phases has no other structure of this formula, so none was compared."], "values": {"formation_energy_eV_per_atom": -0.347, "energy_above_hull_meV_per_atom": 9, "cohesive_energy_eV_per_atom": 3.41, "band_gap_eV": 0.0, "states_at_fermi_level_per_eV_per_atom": 0.45, "unenhanced_sommerfeld_coefficient_mJ_per_K2_per_mol_of_atoms": 1.05, "density_g_per_cm3": 2.37, "volume_Å3_per_atom": 22.11, "magnetic_order": "none", "dimensions_of_bonding": 3, "is_polar": false, "nearest_neighbours_Å": {"Al–Al": 2.69, "Ca–Al": 3.09}, "neighbours": {"Ca1": "12 Al (6 at 3.52 and 6 at 3.80 Å) and 6 Ca at 3.70 Å", "Ca2 and Ca4": "12 Al at 3.27 to 3.31 Å and 4 Ca at 3.42 to 3.45 Å", "Ca3": "10 Al (1 at 3.09, 3 at 3.28 and 6 at 3.30 Å) and 4 Ca (1 at 3.42 and 3 at 3.70 Å)", "Al1 and Al3": "6 Al at 2.80 to 2.84 Å and 6 Ca at 3.29 to 3.31 Å [icosahedron]", "Al2": "3 Al at 2.69 Å and 7 Ca (1 at 3.09, 3 at 3.28 and 3 at 3.52 Å)", "Al4": "6 Al at 2.69 to 2.89 Å and 6 Ca (1 at 3.27, 4 at 3.30 and 1 at 3.80 Å) [icosahedron]"}, "lowest_mixture_of_other_formulas": [{"formula": "CaAl2", "space_group": "Fd-3m", "share_of_atoms": 0.85, "formation_energy_eV_per_atom": -0.363, "structure_is_from": "the Materials Project"}, {"formula": "Ca4Al5", "space_group": "P6_3/mmc", "share_of_atoms": 0.15, "formation_energy_eV_per_atom": -0.315, "structure_is_by_analogy": true}], "energy_above_that_mixture_meV_per_atom": 9}, "structure": {"cell": {"a": 5.64, "c": 16.05}, "sites": [["Ca", "1a", 0, 0, 0], ["Ca", "2c", 0, 0, 0.3933], ["Ca", "2d", "1/3", "2/3", 0.1088], ["Ca", "2d", "1/3", "2/3", 0.3216], ["Al", "2d", "1/3", "2/3", 0.6451], ["Al", "2d", "1/3", "2/3", 0.9163], ["Al", "3f", 0.5, 0, 0.5], ["Al", "6i", 0.1627, 0.8373, 0.785]], "relaxed_in": "r²SCAN", "before_relaxation": {"source": "a guess, made by putting other elements into another crystal's structure, and relaxing or resizing it with learned potentials", "space_group": "P-3m1", "cell": {"a": 5.665, "c": 16.087}, "sites": [["Ca", "1a", 0, 0, 0], ["Ca", "2c", 0, 0, 0.3934], ["Ca", "2d", "1/3", "2/3", 0.1076], ["Ca", "2d", "1/3", "2/3", 0.3231], ["Al", "2d", "1/3", "2/3", 0.6457], ["Al", "2d", "1/3", "2/3", 0.9167], ["Al", "3f", 0.5, 0, 0.5], ["Al", "6i", 0.1623, 0.8377, 0.7855]]}}, "notes_on_the_results": {"notes": ["The relaxed crystal is itself among the listed phases, one built by analogy with a form of Ba₇Al₁₃.", "No lower state came from starting with parallel or opposed spins."]}, "run_times": {"relaxation_and_ground_state": ["The learned potential PET-MAD, first guess at the structure, which DFT may not use (20 atoms): 12 s on 4 vCPUs (AMD EPYC).", "r²SCAN single point (20 atoms, 36 k-points, spin-polarised): 18 s on 4 vCPUs (AMD EPYC).", "r²SCAN single point, 9 runs (20 atoms): from 7 s (144 k-points, light settings) to 19 s (144 k-points, spin-polarised, light settings) on 16 vCPUs (AMD EPYC), summing to 1.8 min.", "r²SCAN relaxation, 2 runs (20 atoms, 4 steps): 12 s (144 k-points) and 13 s (225 k-points) on 16 vCPUs (AMD EPYC).", "r²SCAN single point with band energies (20 atoms, 144 k-points, bands at 69 k-points): 12 s on 16 vCPUs (AMD EPYC).", "Together these used 41 vCPU-minutes."]}}